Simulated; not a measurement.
{"formula": "Sc6IrZn5", "space_group": "Cmmm", "property": "Bader charges", "method": {"name": "r²SCAN, with Bader's analysis of the density", "program": "our DFT code", "known_error": "In our tests on over 100 crystals, our DFT code's and VASP's mean charges of an element differed by 0.01 e in the median, and by about 0.3 e at most, in perchlorates, where our DFT code's match a calculation with all the electrons."}, "notes": ["Sites are numbered by element in the order of the structure's list, and are given only where an element's atoms differ by 0.05 e or more.", "A Bader charge is not an oxidation state: in a salt it's usually smaller, and in an alloy it also counts how the atoms share the space.", "Our own script averages the atoms' charges, and gives any maximum of the density on a bond between two like atoms of a non-metal or metalloid to those atoms.", "Electrons between the atoms, as in an electride, count as an atom's unless the density has a maximum there.", "The values leave out spin–orbit coupling."], "structure": {"cell": {"a": 4.657, "b": 13.949, "c": 6.676}, "sites": [["Sc", "4k", 0, 0, 0.242], ["Sc", "8n", 0, 0.3373, 0.2459], ["Ir", "2b", 0.5, 0, 0], ["Zn", "2c", 0.5, 0, 0.5], ["Zn", "4i", 0, 0.1693, 0], ["Zn", "4j", 0, 0.1678, 0.5]], "relaxed_in": "r²SCAN", "starting_structure": "a calculated one from the Alexandria database"}, "values": {"mean_charges_e": {"Sc": 1.49, "Ir": -2.56, "Zn": -1.27}, "charges_of_unlike_sites_e": {"Zn1": -1.2, "Zn2": -1.19, "Zn3": -1.39}, "mean_basin_volumes_Å3": {"Sc": 11.7, "Ir": 30.6, "Zn": 23.2}}, "ground_state": {"method": "r²SCAN", "program": "our DFT code", "energy_above_hull_meV_per_atom": 0, "magnetic_order": "none"}, "run_times": {"this_property": ["Our DFT code, r²SCAN single point with Bader charges (12 atoms, 432 k-points): 17 s on 16 vCPUs (AMD EPYC)."]}}